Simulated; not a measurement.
{"formula": "Ce2AsON", "space_group": "P3m1", "property": "Bader charges", "method": {"name": "r²SCAN, with Bader's analysis of the density", "program": "our DFT code", "known_error": "In our tests on over 100 crystals, our DFT code's and VASP's mean charges of an element differed by 0.01 e in the median, and by about 0.3 e at most, in perchlorates, where our DFT code's match a calculation with all the electrons."}, "notes": ["A Bader charge is not an oxidation state: in a salt it's usually smaller, and in an alloy it also counts how the atoms share the space.", "Our own script averages the atoms' charges, and gives any maximum of the density on a bond between two like atoms of a non-metal or metalloid to those atoms."], "values": {"mean_charges_e": {"Ce": 1.99, "As": -1.23, "O": -1.26, "N": -1.49}, "mean_basin_volumes_Å3": {"Ce": 17.7, "As": 28.9, "O": 12.9, "N": 15.2}}, "structure": {"cell": {"a": 3.939, "c": 6.884}, "sites": [["Ce", "1a", 0, 0, 0], ["Ce", "1b", "1/3", "2/3", 0.4242], ["As", "1c", "2/3", "1/3", 0.7096], ["O", "1a", 0, 0, 0.3422], ["N", "1b", "1/3", "2/3", 0.0954]], "relaxed_in": "r²SCAN", "starting_structure": "a calculated one, made by putting other elements into a structure from the Materials Project or the Crystallography Open Database and relaxing it with the learned potential PET-OMat"}, "ground_state": {"method": "r²SCAN", "program": "our DFT code", "energy_above_hull_meV_per_atom": 0, "magnetic_order": "none"}, "notes_on_the_results": {"notes": ["The remaining notes are on the crystal's structure and ground state.", "At its size, the gap in r²SCAN is typically 20 to 40% too narrow, by our tests, and can be under half the real one."]}, "run_times": {"this_property": ["Our DFT code, r²SCAN single point with Bader charges (5 atoms, 450 k-points): 24 s on 4 vCPUs (AMD EPYC)."]}}